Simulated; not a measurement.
{"formula": "Tl4Ce3MnSe8", "space_group": "R-3m", "property": "magnetic ground state among collinear orders", "method": {"name": "r²SCAN+rVV10", "program": "dft", "known_error": "On compounds of Ce, Yb and the actinides in our tests, it told rightly whether a magnet has a net moment or is an antiferromagnet in 29 of 41, and gave moments to 30 of 43 that have no magnetic order. Its competing phases and elements may have used any of our builds. Put on one zero, their energies agreed within 0.13 meV per atom in nine of ten, but about one magnetic run in fifty ended in another state."}, "notes": ["The moments are spins alone, and a site's is that within a sphere whose radius is about 0.4 of its atom's shortest bond.", "r²SCAN leaves the 4f electron of trivalent Ce at the Fermi level, which can make an insulator a metal. A partly filled 4f shell has several states in r²SCAN, and a calculation can end in one that is up to 0.1 eV per atom above the lowest.", "Plain r²SCAN's moments in the antiferromagnetic metals that we tested were about right where the measured ones are large, but 1 to 2 μB too high where those are about 2 μB or less. Plain r²SCAN also gives moments, small or large, to many metals that have no magnetic order.", "Without a U, r²SCAN+rVV10 can turn an insulating sulfide or selenide with moments into a metal, as r²SCAN did GaV₄S₈ in our tests, though most such metals had no gap in HSE06 either.", "The moment on Ce is the spin alone, without the orbital moment, which opposes the spin and is usually larger."], "caution": "Some of these results are doubtful; see the notes after them.", "structure": {"cell": {"a": 8.386, "c": 22.963}, "sites": [["Tl", "3a", 0, 0, 0], ["Tl", "9e", 0.5, 0, 0], ["Ce", "9d", 0.5, 0, 0.5], ["Mn", "3b", 0, 0, 0.5], ["Se", "6c", 0, 0, 0.2382], ["Se", "18h", 0.1609, 0.8391, 0.5681]], "relaxed_in": "r²SCAN+rVV10", "starting_structure": "a calculated one from the Alexandria database"}, "values": {"magnetic_order": "antiferromagnetic", "kind_of_order_is_decided_in_this_method": false, "net_moment_μB_per_formula_unit": 0.0, "site_moments_μB": {"Ce": [0.75, -0.75], "Mn": [4.49, -4.49]}, "list_of_orders": [{"order": "the ground state's order (spins opposed in none of the Ce–Ce pairs at 4.19 Å, all at 8.03 Å and none of the Ce–Mn pairs at 4.19 Å)", "energy_meV_per_magnetic_atom": -0.9}, {"order": "parallel spins", "energy_meV_per_magnetic_atom": 0}, {"order": "spins opposed in 2/3 of the Ce–Ce pairs at 4.19 Å, 2/3 at 8.03 Å and 1/3 of the Ce–Mn pairs at 4.19 Å", "energy_meV_per_magnetic_atom": 3.0}, {"order": "Ce opposed to Mn (spins opposed in none of the Ce–Ce pairs at 4.19 Å, none at 8.03 Å and all of the Ce–Mn pairs at 4.19 Å)", "energy_meV_per_magnetic_atom": 5.3}]}, "ground_state": {"method": "r²SCAN+rVV10", "program": "dft", "energy_above_hull_meV_per_atom": 22}, "notes_on_the_results": {"notes": ["By their coarse meshes of k-points, the list's energies can be several meV off.", "The magnetic order is undecided, since the lowest states are too close to rank with confidence. One of them has a net moment of 7.0 μB per formula unit, and the values are for another. Mn spins are parallel out to 8.39 Å, and opposed in all of the Mn–Mn pairs at 9.06 Å and in all at 12.34 Å. Ce spins are parallel out to 7.26 Å, and opposed in all of the Ce–Ce pairs at 8.03 Å and in none at 8.39 Å. The spins form alternating (001) layers, 7.7 Å apart.", "This is the lowest state found from ten collinear starts. The list's distances and energies, per Ce or Mn atom, are from rougher runs with fewer k-points, on the structure relaxed from parallel spins. With the full k-points, and relaxed only where that promised a gain, this state lies 0.8 meV per Ce or Mn atom below parallel spins. Relaxing this order promised next to no gain, so its structure is the one to which the parallel start relaxed. The list leaves out further states, from +4.7 up.", "The ground state's Fermi level lies less than 0.1 eV below a gap of about 0.7 eV, with 2 holes between them for every 32 atoms.", "Its bands and formation energy have no values with spin–orbit coupling, since the run with it ended with other moments than the run without, which may or may not be the coupling's doing.", "The sizes of their spin moments in μB with the coupling, and in brackets without it, are: Ce 0.02 (0.75), Mn 4.49 (4.49)."]}}